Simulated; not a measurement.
{"formula": "FeF3", "space_group": "Pm-3m", "property": "Bader charges", "method": {"name": "r²SCAN+U (U = 2.5 eV on Fe), with Bader's analysis of the density", "program": "our DFT code", "known_error": "In our tests on over 100 crystals, our DFT code's and VASP's mean charges of an element differed by 0.01 e in the median, and by about 0.3 e at most, in perchlorates, where our DFT code's match a calculation with all the electrons."}, "notes": ["A Bader charge is not an oxidation state: in a salt it's usually smaller, and in an alloy it also counts how the atoms share the space.", "Our own script averages the atoms' charges, and gives any maximum of the density on a bond between two like atoms of a non-metal or metalloid to those atoms.", "The remaining notes are on the crystal's structure and ground state.", "In our tests on five chlorides and bromides, the gap in r²SCAN with a U was up to 1.5 eV too narrow. We have tested no fluoride, whose gap may be several eV too narrow.", "r²SCAN+U can choose the wrong magnetic order, or give one to a crystal that really has none."], "values": {"mean_charges_e": {"Fe": 2.19, "F": -0.73}, "mean_basin_volumes_Å3": {"Fe": 7.1, "F": 15.2}}, "structure": {"cell": {"a": 3.855}, "sites": [["Fe", "1a", 0, 0, 0], ["F", "3d", 0.5, 0, 0]], "relaxed_in": "r²SCAN+U (U = 2.5 eV on Fe)", "starting_structure": "a calculated one from the Materials Project"}, "ground_state": {"method": "r²SCAN+U", "program": "our DFT code", "energy_above_hull_meV_per_atom": 9, "magnetic_order": "antiferromagnetic"}, "notes_on_the_results": {"notes": ["The basins leave out 8% of the cell, where the density is under 0.001 electrons per bohr³.", "The remaining notes are on the crystal's structure and ground state.", "The crystal's relaxation began in space group P321 with 12 atoms in the primitive cell, and ended within 0.03 Å of the higher symmetry of space group Pm-3m.", "The crystal lies 9 meV per atom above another structure of this formula, a measured one (COD 1000476) in space group R-3c."]}, "run_times": {"this_property": ["Our DFT code, r²SCAN+U single point with Bader charges (24 atoms, 144 k-points, spin-polarised): 34 s on 16 vCPUs (AMD EPYC)."]}}